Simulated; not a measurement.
{"formula": "SrGdAuTe3", "space_group": "Cmcm", "property": "altermagnetism and spin splitting", "method": {"name": "r²SCAN+rVV10", "program": "dft", "known_error": "Its classing of a given order agreed with a second analysis for all 137 antiferromagnets in our tests, and r²SCAN overstated the largest splitting by 40% in the one metal that we set against photoemission (Yang et al., arXiv:2405.12575)."}, "notes": ["These values belong to the calculated collinear order, which may well not be the real one, and another order would have others.", "The remaining notes are on the crystal's structure and ground state.", "Without spin–orbit coupling, a narrow gap in r²SCAN+rVV10 of a compound of Sb, Te, Hg or Tl can be too wide as well as too narrow.", "With spin–orbit coupling a gap in r²SCAN+rVV10 is usually too narrow, so it needn't be nearer the real one than the gap without.", "r²SCAN+rVV10 can choose the wrong magnetic order, or give one to a crystal that really has none."], "caution": "Some of these results are doubtful; see the notes after them.", "structure": {"cell": {"a": 4.373, "b": 14.658, "c": 11.388}, "sites": [["Sr", "4c", 0, 0.2371, 0.25], ["Gd", "4a", 0, 0, 0], ["Au", "4c", 0, 0.5325, 0.25], ["Te", "4c", 0, 0.9119, 0.25], ["Te", "8f", 0, 0.3549, 0.5567]], "relaxed_in": "r²SCAN+rVV10", "starting_structure": "a calculated one from the Alexandria database"}, "values": {"is_altermagnet": true, "largest_spin_moment_within_a_sphere_μB": 7.02, "wave_type": "d", "mean_splitting_in_the_top_1_eV_of_filled_states_eV": 0.012, "mean_splitting_in_the_bottom_1_eV_of_empty_states_eV": 0.006, "largest_splitting_in_those_filled_states_eV": 0.072, "is_clearly_below_other_sorts_of_order": false, "best_other_order_less_best_altermagnet_meV_per_magnetic_atom": -0.1}, "ground_state": {"method": "r²SCAN+rVV10", "program": "dft", "energy_above_hull_meV_per_atom": 4, "magnetic_order": "antiferromagnetic", "kind_of_order_is_decided_in_this_method": false}, "notes_on_the_results": {"notes": ["In the calculated order, spins are parallel out to 4.37 Å, and opposed in all of the Gd–Gd pairs at 5.69 Å and in all at 7.18 Å. The real crystal's pattern can be another.", "It is an altermagnet, of d-wave type. No translation or inversion takes one spin's atoms to the other's, but a twofold rotation does. So the two spins' bands are split, with a sign that changes across two surfaces through Γ. Of the orders that were searched, the best that isn't an altermagnet lies within 1 meV per Gd of it, which is too close to rank. That compares the best order of each sort on the structure and k-points of the search's rougher runs, and so leaves out what each gains by relaxing. An order that alternates from cell to cell is no altermagnet. For each of the 5 distinct ways to double the cell, the one that is most like this order was also run, with no atom moved from this order's own relaxed structure. The lowest of those, which alternates across the (021) planes, lies within 1 meV per Gd of it, which is too close to rank. The energy that is given for the best other order counts the lowest of the doubled cells too.", "The splittings leave out spin–orbit coupling, and are between each band and the same band of the other spin at its k-point. A mean splitting is over a mesh of 251 k-points that is skewed to keep off the planes where symmetry allows no splitting. The largest splitting found in the top 1 eV of the filled states is 0.072 eV, between −0.75 and −0.68 eV from the valence top, at a point near k = (0, 0.25, 0.33). Bands are paired in order of energy, which understates a splitting where they cross. Here k is in the reciprocal axes of the conventional cell.", "The remaining notes are on the crystal's structure and ground state.", "The magnetic order is undecided, since the lowest states are too close to rank with confidence.", "The gap depends on the order: in r²SCAN+rVV10 and on the same k-points, another state, with a net moment of 7.0 μB per formula unit, has a gap that is 0.17 eV narrower."]}, "run_times": {"this_property": ["r²SCAN+rVV10 single point with band energies (12 atoms, 120 k-points, bands at 125 k-points, spin-polarised): 83 s on 16 vCPUs (Intel Xeon).", "r²SCAN+rVV10 single point, 6 runs (spin-polarised): from 15 s (12 atoms, 80 k-points) to 82 s (24 atoms, 40 k-points) on 16 vCPUs, summing to 5.1 min.", "Together these used 1.7 vCPU-hours."]}}